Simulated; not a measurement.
{"material": "AlN with La on 8.33% of the cation sites, as a (0001) film at -2% biaxial strain", "series": ["AlN with 4 X on cation sites, in a cell of 48 formula units, as a film at -2% strain: the element X changes", "AlN with 4 La on cation sites, in a cell of 48 formula units, as a film: the strain changes", "Wurtzites with 4 La on cation sites, in a cell of 48 formula units, as a film at -2% strain: the host changes", "AlN with n La on cation sites, in a cell of 48 formula units, as a film at -2% strain: the number n changes"], "method": "Plane-wave PAW DFT in our DFT code, with static nuclei, in a neutral periodic cell of 48 formula units, Al44La4N48. Structures were searched with the learned potential PET-MAD, which also proposed the steps, and relaxed on r²SCAN+rVV10's forces at the k-point (¼, ¼, ¼). Values in r²SCAN, PBEsol and LDA are each relaxed again in that functional, on its own lattice, and HSE06's are single points on the r²SCAN+rVV10 structures. Energies, gaps and charges are taken on four k-points that include Γ, after a search for lower electronic states, which also tries spin in the main method, and in the others if the gap is narrow. A gap is between the last filled and the first empty level there, a defect's included. The smooth cutoff is centred at 570 eV, or 510 eV in HSE06. The film is a bulk cell with no surfaces, whose plane is held at this strain from the same composition's stress-free wurtzite phase (positive is tensile). Its height is free. The cations are in one fixed quasi-random arrangement. Coordinations are Hoppe's effective ones, with their weighted bond lengths. The dopants' and vacancies' sites aren't searched again in the reversed state, so it can differ in energy. Uniform reversal is a climbing elastic band on which the columns of atoms along c are held in step. The atoms are otherwise free. A barrier is its top over the starting state. That top wasn't tested for a second unstable direction, so a lower way may lie beside it. The polarisation is half the charge that a reversal moves along c, by Berry phases. Those phases, and the images' and the reversed state's energies, are at (¼, ¼, ¼). The steepest slope is the field along c at which the band's own path would run downhill throughout. Nothing is relaxed in a field, so it only estimates the intrinsic coercive field. Real films switch by nuclei and moving walls, at lower fields. The free path holds no atoms, and its barrier depends on the cell's size. It was searched with PET-MAD, on which its way between the saddles rests. The other methods have only the saddle that is highest in the main one.", "known_errors": ["The checks against measurements give mean differences, for r²SCAN+rVV10 unless another method is named. Our marks were set beforehand. A value's is in brackets, and changes between compositions or stresses have to be within 50% of their size, with 80% going the right way.", "The polarisation, against the remanent one of AlScN, AlBN, AlYN, AlGdN, GaScN and ZnMgO films: 7% off on 15 values (mark 10%); the changes are 37% off; 6 of 6 go the right way. This met our marks.", "The steepest slope of a uniform reversal's energy against its polarisation, in stress-free cells, against alloy films' coercive fields: 4.0 times as large on 9 values (mark 50%). This missed our marks. In clamped AlScN it's 6 times. Films switch by nuclei and moving walls.", "That slope's relative changes, against those of coercive fields: the changes are 39% off; 12 of 14 go the right way. This met our marks.", "Barriers have no measured values. Other dopants weren't checked, nor the effects of vacancies.", "VASP's r²SCAN+rVV10 differs by 1% on 6 barriers (of 228 meV per formula unit on average).", "In undoped crystals, on 24 barriers (of 409 meV per formula unit on average), the differences from the RPA are 3% for r²SCAN+rVV10, 4% for r²SCAN, 8% for PBEsol, 4% for LDA and 2% for HSE06.", "The free path is searched twice, the second time harder, and the lower sound one is kept. ", "Our DFT code warns that the Berry phases' mesh is coarse, but 2×2×4 k-points changed 7 polarisations by 0.2% at most.", "Another quasi-random arrangement of the dopants changed 12 uniform barriers by 4% on average, and 19 meV per formula unit at most."], "starting_state": {"r²SCAN+rVV10": {"a_A": 3.116, "c_A": 5.139, "c_over_a": 1.649, "mean_u": 0.3769, "least_and_most_buckling_of_a_column_A": [0.4, 0.73], "volume_per_cation_site_A3": 21.6, "by_element": {"Al": {"coordination": 4.0, "bond_A": 1.886, "bader_charge_e": 2.5}, "La": {"coordination": 4.0, "bond_A": 2.29, "bader_charge_e": 1.79}, "N": {"coordination": 3.7, "bond_A": 1.89, "bader_charge_e": -2.44}}, "mean_stress_in_the_plane_GPa": -8.7}, "gap_eV": {"r²SCAN+rVV10": 3.44, "HSE06": 4.29}}, "uniform_reversal": {"by the layered hexagonal structure": {"motion": "Each buckled layer flattens, and buckles the other way.", "barrier_meV_per_formula_unit": {"r²SCAN+rVV10": 549.4, "r²SCAN": 538.2, "PBEsol": 525.4, "LDA": 542.5, "HSE06": 543.5}, "polarisation_uC_per_cm2": {"r²SCAN+rVV10": 136.9, "r²SCAN": 136.4, "PBEsol": 136.1, "LDA": 138.4}, "steepest_slope_as_a_field_there_and_back_MV_per_cm": {"r²SCAN+rVV10": [51.5, 49.0], "r²SCAN": [51.6, 49.4], "PBEsol": [47.3, 45.3], "LDA": [48.0, 47.9]}, "reversed_state's_energy_meV_per_formula_unit": {"r²SCAN+rVV10": 0.6, "r²SCAN": 0.6, "PBEsol": 0.6, "LDA": 0.6}, "r²SCAN+rVV10": {"anions'_mean_travel_against_the_cations_A": 1.264, "effective_charge_of_an_anion_over_that_travel_e": -2.92, "images": {"charge_switched_uC_per_cm2": [0.0, 1.8, 12.8, 36.1, 65.9, 99.0, 132.5, 169.9, 205.8, 237.8, 261.2, 272.0, 273.7], "energy_meV_per_formula_unit": [0.0, 11.7, 78.8, 237.5, 413.1, 521.5, 549.6, 520.9, 410.3, 229.1, 77.4, 13.2, 0.6], "largest_force_left_eV_per_A": 0.04}}, "top": {"r²SCAN+rVV10": {"a_A": 3.116, "c_A": 5.223, "c_over_a": 1.676, "mean_u": 0.4962, "least_and_most_buckling_of_a_column_A": [0.01, 0.03], "volume_per_cation_site_A3": 21.96, "by_element": {"Al": {"coordination": 3.4, "bond_A": 1.815, "bader_charge_e": 2.5}, "La": {"coordination": 3.2, "bond_A": 2.237, "bader_charge_e": 1.78}, "N": {"coordination": 3.2, "bond_A": 1.816, "bader_charge_e": -2.44}}, "mean_stress_in_the_plane_GPa": -22.6}, "gap_eV": {"r²SCAN+rVV10": 2.88, "HSE06": 3.56}}}}, "lowest_free_path_found": {"search": "PET-MAD relaxed 10 paths, towards 1 reversed state. The one that was kept, by its r²SCAN+rVV10 top, began as the route by the layered hexagonal structure, taken by single columns. It has 24 high summits in PET-MAD, of which r²SCAN+rVV10 refined 1.", "barrier_meV_per_formula_unit": {"r²SCAN+rVV10": 55.6, "r²SCAN": 53.4, "PBEsol": 53.1, "LDA": 55.7, "HSE06": 52.6}, "r²SCAN+rVV10": {"barrier_eV_per_cell": 2.67, "barrier_over_the_lowest_uniform_one": 0.1, "columns_at_the_top": {"under a fifth of the way": 2, "on their way": 1, "over four fifths of the way": 21}}, "top": {"r²SCAN+rVV10": {"a_A": 3.116, "c_A": 5.166, "c_over_a": 1.658, "mean_u": 0.601, "least_and_most_buckling_of_a_column_A": [-0.72, 0.63], "volume_per_cation_site_A3": 21.72, "by_element": {"Al": {"coordination": 3.9, "bond_A": 1.878, "bader_charge_e": 2.5}, "La": {"coordination": 4.0, "bond_A": 2.289, "bader_charge_e": 1.81}, "N": {"coordination": 3.7, "bond_A": 1.881, "bader_charge_e": -2.44}}, "mean_stress_in_the_plane_GPa": -10.3}, "gap_eV": {"r²SCAN+rVV10": 3.43, "HSE06": 4.27}}}, "changes": {"from": "AlN with La on 8.33% of the cation sites, as a (0001) film at 0% biaxial strain", "the barrier to uniform reversal by the layered hexagonal structure, in meV per formula unit": {"r²SCAN+rVV10": 103.4, "r²SCAN": 93.9, "PBEsol": 116.9, "LDA": 121.2, "HSE06": 103.8, "methods_agree_on_the_sign": "yes"}, "the barrier on the lowest free path found, in meV per formula unit": {"r²SCAN+rVV10": -3.0, "r²SCAN": 0.3, "PBEsol": -6.9, "LDA": -7.2, "HSE06": -1.2, "methods_agree_on_the_sign": "too close to tell"}, "the polarisation that reverses by the layered hexagonal structure, in μC/cm²": {"r²SCAN+rVV10": 9.7, "r²SCAN": 9.4, "PBEsol": 10.0, "LDA": 10.2, "methods_agree_on_the_sign": "yes"}}, "r²SCAN+rVV10_structure_at_the_top_by_the_layered_hexagonal_structure": {"cell_A": [[9.348, 0.0, 0.0], [0.0, 10.794, 0.0], [0.0, 0.0, 10.446]], "fractional_positions": {"Al": "0.0050 0.9973 0.0146; 0.1614 0.2485 0.9812; 0.0051 0.1709 0.2065; 0.1624 0.4251 0.1747; 0.9835 0.9954 0.4093; 0.1581 0.2635 0.4467; 0.0003 0.1657 0.7154; 0.1688 0.4104 0.7574; 0.0003 0.5003 0.9322; 0.1577 0.7507 0.9706; 0.0007 0.6600 0.2235; 0.1695 0.9078 0.2110; 0.9849 0.5000 0.5312; 0.1526 0.7579 0.4784; 0.0019 0.6668 0.7411; 0.1575 0.9155 0.7266; 0.3291 0.9909 0.9683; 0.5050 0.2484 0.0017; 0.3285 0.1676 0.1709; 0.5109 0.4171 0.1901; 0.5181 0.2599 0.3971; 0.3303 0.1594 0.7712; 0.3400 0.4965 0.9709; 0.5032 0.7501 0.9322; 0.3280 0.6716 0.1732; 0.4909 0.9271 0.2221; 0.4982 0.7586 0.5390; 0.3234 0.6663 0.7671; 0.5027 0.9236 0.7515; 0.6667 0.9925 0.9661; 0.8393 0.2433 0.9918; 0.6728 0.1570 0.1797; 0.8410 0.4176 0.1777; 0.6805 0.0077 0.4888; 0.8359 0.2525 0.4352; 0.6726 0.1561 0.7507; 0.8323 0.4031 0.7688; 0.6660 0.4982 0.9604; 0.8299 0.7442 0.9434; 0.8296 0.9089 0.1839; 0.6881 0.5039 0.4638; 0.8327 0.7610 0.5309; 0.6684 0.6603 0.7308; 0.8477 0.9223 0.7654", "La": "0.3286 0.0279 0.4977; 0.5058 0.3935 0.6613; 0.3245 0.5105 0.4361; 0.6523 0.6641 0.2608", "N": "0.9933 0.0007 0.2072; 0.1688 0.2590 0.1808; 0.0042 0.1641 0.4271; 0.1278 0.4175 0.4723; 0.0018 0.0024 0.7132; 0.1675 0.2442 0.7426; 0.0015 0.1594 0.9910; 0.1666 0.4170 0.9573; 0.9999 0.4969 0.2203; 0.1589 0.7393 0.1872; 0.9955 0.6678 0.5194; 0.1433 0.9108 0.4242; 0.9974 0.4932 0.7388; 0.1627 0.7569 0.7578; 0.9956 0.6633 0.9416; 0.1684 0.9139 0.0107; 0.3283 0.0108 0.2165; 0.5022 0.2442 0.1874; 0.3446 0.2397 0.4610; 0.5501 0.4264 0.3808; 0.3218 0.9935 0.7474; 0.4981 0.1983 0.7049; 0.3345 0.1624 0.9766; 0.4977 0.4068 0.9658; 0.3368 0.5025 0.1777; 0.4623 0.7696 0.2261; 0.3307 0.7093 0.4835; 0.5288 0.9197 0.5236; 0.3183 0.5064 0.7282; 0.4966 0.7484 0.7408; 0.3328 0.6667 0.9550; 0.4962 0.9156 0.9452; 0.6622 0.9906 0.1842; 0.8339 0.2507 0.1994; 0.6694 0.1667 0.4424; 0.8328 0.4103 0.4865; 0.6787 0.9937 0.7674; 0.8317 0.2427 0.7241; 0.6705 0.1625 0.9844; 0.8448 0.4057 0.9561; 0.6759 0.4869 0.1480; 0.8548 0.7571 0.2340; 0.6642 0.6603 0.5264; 0.8323 0.9161 0.4710; 0.6790 0.5001 0.7696; 0.8328 0.7563 0.7354; 0.6637 0.6704 0.9623; 0.8428 0.9110 0.9749"}}, "run_times": ["one route's r²SCAN+rVV10 relaxations and elastic bands in our DFT code, with starts and steps from PET-MAD (96 atoms): 1,525 s on 8 vCPUs (Intel Xeon).", "a search for paths with PET-MAD, and its r²SCAN+rVV10 saddles in our DFT code, 2 runs (96 atoms): 2,259 to 4,616 s each on 16 vCPUs (Intel Xeon).", "r²SCAN+rVV10 single points in our DFT code, with a search for lower electronic states and Bader charges (96 atoms): 1,301 s on 8 vCPUs (Intel Xeon).", "the phases, bands and saddle relaxed again in r²SCAN, in our DFT code, with steps from PET-MAD (96 atoms): 669 s on 8 vCPUs (Intel Xeon).", "r²SCAN single points in our DFT code, with a search for lower electronic states (96 atoms): 84 s on 8 vCPUs (Intel Xeon).", "the phases, bands and saddle relaxed again in PBEsol, in our DFT code, with steps from PET-MAD (96 atoms): 682 s on 8 vCPUs (Intel Xeon).", "PBEsol single points in our DFT code, with a search for lower electronic states (96 atoms): 95 s on 8 vCPUs (Intel Xeon).", "the phases, bands and saddle relaxed again in LDA, in our DFT code, with steps from PET-MAD (96 atoms): 1,208 s on 8 vCPUs (Intel Xeon).", "LDA single points in our DFT code, with a search for lower electronic states (96 atoms): 58 s on 8 vCPUs (Intel Xeon).", "HSE06 single points in our DFT code, with a search for lower electronic states (96 atoms): 939 s on 16 vCPUs (AMD EPYC).", "r²SCAN+rVV10 single points in our DFT code, with a search for lower electronic states and Berry phases (96 atoms): 178 s on 8 vCPUs (Intel Xeon).", "r²SCAN single points in our DFT code, with a search for lower electronic states and Berry phases (96 atoms): 168 s on 8 vCPUs (Intel Xeon).", "PBEsol single points in our DFT code, with a search for lower electronic states and Berry phases (96 atoms): 126 s on 8 vCPUs (Intel Xeon).", "LDA single points in our DFT code, with a search for lower electronic states and Berry phases (96 atoms): 93 s on 8 vCPUs (Intel Xeon)."]}